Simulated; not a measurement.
{"material": "YNi₃ on AlGaN₂(000-1)", "family": "contacts to nitride semiconductors", "design": {"semiconductor": "AlGaN2", "face": "(000-1)", "contact": "YNi3"}, "name": "YNi₃ on AlGaN₂(000-1)", "semiconductor": "AlGaN2", "semiconductor_face": "(000-1)", "contact": "YNi3", "contact_structure": "relaxed from COD 2310248", "contact_space_group": "R-3m", "spin": "none, so any magnetic order is left out", "terminating_element": null, "segregated_element": null, "method": "Periodic cells of alternating semiconductor and contact, each with two interfaces and its own orientation of the contact, which takes the strain. The learned potential PET-MAD chose each cell's endings and arrangement. Our DFT code then relaxed all but the semiconductor's middle in r²SCAN (PAW, 480 eV). A barrier joins r²SCAN's Fermi level to the bulk's HSE06 band edges through the electrostatic potential in that middle, with spin–orbit coupling in the valence edge. It is the named face's, and the interface energy is the mean of that face's and the opposite one's. The interface energy is against the bulk semiconductor and the strained contact, whose strain energy is the learned potential's, at the chemical potentials given, which are in the middle of any range that is left free, and against the pure element for any added atoms. That with no reservoir has each cell at the potentials that favour it least, of those that the two crystals allow with the difference between the two mixed elements held as given. A relaxation has settled once its forces are under 0.12 eV/Å and the next step promises under 0.03 eV, or once they are under 0.35 eV/Å and two steps have gained under 0.03 eV.", "check_against_measurements": {"summary": "This method failed its comparison with measurements on such contacts. Against published electron barriers of 13 contacts on GaN and AlN, it was 1.16 eV off (root mean square), though studies of n-type and p-type layers differ by more than that among themselves. Within one study, the difference between two contacts was 1.00 eV off, which is worse than the 0.42 eV of predicting none. AlGaN₂, BN, most compounds and interface energies are unchecked. That comparison came before the search was made to favour stoichiometric faces, and a rerun of most of its cases was still worse than predicting none. The calculated gaps of GaN and AlN are 3.15 and 5.61 eV, against a measured 3.43 (Liu et al., MRS Proceedings) and 6.02 (Physical Review B 82, 075208, 2010). So these values are this method's, and aren't known to be a real contact's.", "properties": {}}, "notes": ["with one cell, the barrier is that of the arrangement found, and another search could give a different one", "across this face the ordered alloy is a stack of pure planes, and each face is tried with only three of its four endings, so which parent compound's layer the contact meets, and a surplus of up to a plane, needn't be a preference", "on this polar face the barrier is rough, as the potential's slope in the semiconductor's middle is followed in a straight line to the face", "every interface is clean and at 0 K; the search lets the outer 3 to 4 Å of each crystal mix, which for a reactive metal can take up most or all of the contact, as that may be only 11 Å thick", "the search is short and can miss the lowest arrangement, and the barriers have no image lowering or band bending", "the k-mesh is shifted to leave out the zone's centre, so states at a band's very edge aren't sampled; a negative barrier means that the Fermi level lies in the band, and its size is rough", "VASP supplied the band edges' small steps from the k-mesh to the true extrema, and the spin–orbit shift", "the two mixed elements' chemical potentials differ as the energies of formation of AlN and GaN do, or as nearly as the contact allows", "in choosing the cells, any more or less N than a stoichiometric face has was priced at whichever end of the semiconductor's range of chemical potentials favours it least", "AlGaN₂ is an ordered crystal, which stands for the alloy with equal parts", "the search could add or remove outer atoms, so the element that meets the contact needn't be the one that usually ends this face"], "electron_barrier_eV": 2.53, "hole_barrier_eV": 1.65, "hse06_band_gap_eV": 4.18, "interface_energy_J_per_m2": 1.04, "interface_energy_with_no_reservoir_J_per_m2": 1.27, "values_are": "means over the cells", "cells_without_a_result": 0, "barrier_standard_error_eV": 0.27, "barrier_standard_error_is": "from the 0.27 eV by which such a contact's cells usually scatter", "chemical_potentials_against_the_elements_eV": {"Al": -2.6, "Ga": -0.65, "N": -0.65, "Y": -0.72, "Ni": -0.24}, "cells": [{"contact_face": "(0001)", "contact_strains_percent": [-2.6, -2.6], "area_angstrom2": 60.0, "formula": "Al28Ga29N59Ni58Y20", "electron_barrier_eV": 2.53, "hole_barrier_eV": 1.65, "interface_energy_J_per_m2": 1.04, "rough_electron_barrier_at_the_opposite_face_eV": 0.26, "depth_of_the_deepest_atom_whose_bonding_differs_from_the_bulks_angstrom": 5.6, "k_mesh": [4, 4, 1], "largest_force_eV_per_angstrom": 0.071, "relaxation_settled": true, "thickest_mixed_layer_angstrom": 0.7, "contact_atoms": 78, "contact_atoms_over_3.6_angstrom_from_the_semiconductors": 54, "structure_from_the_learned_potential": {"lattice_angstrom": [[6.291, 5.448, 0.0], [-7.864, 2.724, 0.0], [0.036, -3.671, 39.453]], "species": ["Ni", "Ni", "Ni", "Ni", "Ni", "Ni", "Ni", "Ni", "Ni", "Y", "Y", "Y", "Ni", "Ni", "Ga", "Ni", "N", "N", "N", "Y", "Y", "Ga", "Ga", "N", "N", "Ga", "N", "N", "Ga", "N", "N", "N", "Ga", "Ga", "Ga", "Al", "Al", "Al", "Al", "Al", "Al", "Al", "N", "N", "N", "N", "N", "N", "N", "Ga", "Ga", "Ga", "Ga", "Ga", "Ga", "Ga", "N", "N", "N", "N", "N", "N", "N", "Al", "Al", "Al", "Al", "Al", "Al", "Al", "N", "N", "N", "N", "N", "N", "N", "Ga", "Ga", "Ga", "Ga", "Ga", "Ga", "Ga", "N", "N", "N", "N", "N", "N", "N", "Al", "Al", "Al", "Al", "Al", "Al", "Al", "N", "N", "N", "N", "N", "N", "N", "Ga", "Ga", "Ga", "Ga", "Ga", "Ga", "Ga", "N", "N", "N", "N", "N", "N", "N", "Al", "Al", "Al", "Al", "Al", "Al", "Al", "N", "N", "N", "N", "N", "N", "N", "Ni", "Ni", "Ni", "Ni", "Y", "Y", "Y", "Ni", "Ni", "Ni", "Ni", "Ni", "Ni", "Ni", "Ni", "Ni", "Ni", "Ni", "Ni", "Y", "Y", "Y", "Ni", "Ni", "Ni", "Ni", "Ni", "Ni", "Ni", "Ni", "Ni", "Ni", "Ni", "Ni", "Y", "Y", "Y", "Ni", "Ni", "Ni", "Y", "Y", "Y", "Ni", "Ni", "Ni", "Ni", "Ni", "Ni", "Ni", "Ni", "Ni", "Ni", "Ni", "Ni", "Y", "Y", "Y", "Ni", "Ni", "Ni"], "cartesian_positions_angstrom": [[-5.008, 4.11, -13.003], [1.268, 3.2, -12.969], [0.499, 7.312, -13.002], [-0.279, 5.032, -12.968], [3.648, 3.645, -12.946], [-3.455, 2.306, -12.988], [-1.854, 6.87, -12.944], [4.394, 5.941, -12.934], [-1.094, 2.775, -12.96], [2.033, 5.46, -11.531], [0.492, 0.986, -11.535], [-2.622, 4.552, -11.539], [2.582, 2.532, -10.916], [-0.35, 6.5, -10.914], [-4.758, 2.76, -10.661], [-2.35, 1.984, -10.856], [2.444, 4.019, -9.768], [-0.947, 1.335, -9.773], [-1.568, 5.617, -9.782], [4.695, 4.57, -10.248], [-0.037, 3.67, -9.821], [-1.542, 6.236, -7.942], [-1.482, 1.012, -7.933], [3.182, 5.514, -7.353], [0.088, 5.482, -7.246], [1.613, 6.398, -8.122], [6.334, 5.388, -7.354], [-1.649, 2.789, -7.228], [-6.264, 3.577, -8.126], [-4.712, 2.721, -7.33], [-3.225, 5.439, -7.358], [1.564, 2.621, -7.229], [-3.197, 3.632, -8.135], [3.013, 3.658, -7.94], [0.006, 3.627, -7.031], [-4.715, 2.724, -5.429], [-3.156, 5.447, -5.432], [-1.688, 2.694, -5.31], [0.031, 5.565, -5.317], [0.006, -0.009, -5.429], [1.663, 2.638, -5.31], [3.154, 5.458, -5.428], [-6.29, 3.584, -4.81], [3.157, 3.643, -4.835], [-3.184, 3.654, -4.809], [-1.587, 6.357, -4.84], [-1.567, 0.896, -4.835], [0.002, 3.632, -4.927], [1.612, 6.378, -4.813], [-6.291, 3.632, -2.846], [3.145, 3.632, -2.846], [-3.145, 3.632, -2.846], [-1.573, 6.356, -2.846], [-1.573, 0.908, -2.846], [0.0, 3.632, -2.846], [1.573, 6.356, -2.846], [-4.718, 2.724, -2.178], [-3.145, 5.448, -2.178], [-1.573, 2.724, -2.178], [0.0, 5.448, -2.178], [0.0, 0.0, -2.178], [1.573, 2.724, -2.178], [3.145, 5.448, -2.178], [-4.718, 2.724, -0.286], [-3.145, 5.448, -0.286], [-1.573, 2.724, -0.286], [0.0, 5.448, -0.286], [0.0, 0.0, -0.286], [1.573, 2.724, -0.286], [3.145, 5.448, -0.286], [-6.291, 3.632, 0.286], [3.145, 3.632, 0.286], [-3.145, 3.632, 0.286], [-1.573, 6.356, 0.286], [-1.573, 0.908, 0.286], [0.0, 3.632, 0.286], [1.573, 6.356, 0.286], [-6.291, 3.632, 2.252], [3.145, 3.632, 2.252], [-3.145, 3.632, 2.252], [-1.573, 6.356, 2.252], [-1.573, 0.908, 2.252], [0.0, 3.632, 2.252], [1.573, 6.356, 2.252], [-4.718, 2.724, 2.919], [-3.145, 5.448, 2.919], [-1.573, 2.724, 2.919], [0.0, 5.448, 2.919], [0.0, 0.0, 2.919], [1.573, 2.724, 2.919], [3.145, 5.448, 2.919], [-4.721, 2.724, 4.816], [-3.143, 5.453, 4.816], [-1.568, 2.721, 4.816], [0.002, 5.449, 4.816], [0.001, 0.0, 4.808], [1.573, 2.725, 4.816], [3.147, 5.448, 4.816], [-6.3, 3.63, 5.393], [3.145, 3.632, 5.387], [-3.145, 3.632, 5.37], [-1.569, 6.365, 5.393], [-1.566, 0.9, 5.394], [0.001, 3.633, 5.387], [1.573, 6.355, 5.387], [-3.145, 3.633, 7.321], [-6.314, 3.634, 7.358], [-1.559, 6.377, 7.358], [-1.562, 0.888, 7.358], [3.145, 3.636, 7.352], [1.57, 6.355, 7.353], [0.003, 3.632, 7.353], [-3.131, 5.451, 7.976], [-4.727, 2.737, 7.977], [-1.579, 2.711, 7.977], [3.146, 5.455, 8.012], [1.577, 2.721, 8.013], [-0.006, 5.447, 8.013], [-7.864, 2.725, 8.112], [-3.13, 5.441, 9.846], [-4.717, 2.742, 9.847], [-1.586, 2.717, 9.847], [3.113, 5.469, 9.912], [1.608, 2.745, 9.913], [0.001, 5.411, 9.914], [-7.862, 2.726, 10.059], [-3.145, 3.633, 10.396], [3.185, 3.648, 10.441], [1.541, 6.383, 10.442], [-0.005, 3.592, 10.443], [-1.597, 0.934, 10.58], [-6.256, 3.642, 10.581], [-1.582, 6.322, 10.581], [-3.146, 3.635, 12.296], [-5.714, 4.218, 12.344], [-2.363, 1.111, 12.345], [-1.349, 5.566, 12.344], [3.958, 3.77, 12.578], [1.05, 6.988, 12.581], [-0.283, 2.861, 12.58], [-2.881, 2.283, 14.328], [-4.444, 4.078, 14.33], [-2.108, 4.534, 14.328], [1.85, 3.16, 14.34], [0.243, 4.989, 14.34], [-6.803, 3.598, 14.345], [-1.343, 6.817, 14.344], [2.631, 5.468, 14.343], [-1.285, 0.479, 14.345], [-3.142, 3.631, 16.331], [-7.86, 2.722, 16.316], [1.576, 4.538, 16.298], [-3.672, 6.357, 16.184], [-0.515, 2.727, 16.184], [-5.237, 1.808, 16.183], [-2.599, 0.922, 16.331], [-1.068, 5.456, 16.331], [-5.761, 4.516, 16.331], [-4.455, 4.085, 18.304], [-1.308, 0.453, 18.303], [0.264, 4.992, 18.285], [-2.88, 2.268, 18.305], [-1.308, 6.809, 18.303], [1.838, 3.176, 18.286], [-2.094, 4.54, 18.305], [-6.813, 3.63, 18.304], [2.623, 5.448, 18.286], [-3.67, 6.355, 19.669], [-0.518, 2.724, 19.67], [-5.24, 1.809, 19.67], [-3.144, 3.63, 20.403], [-7.862, 2.721, 20.4], [1.575, 4.537, 20.385], [-2.616, 0.911, 21.087], [-1.052, 5.445, 21.088], [-5.762, 4.532, 21.088], [-1.834, 3.178, 22.507], [-6.552, 2.268, 22.496], [2.89, 4.083, 22.471], [-3.406, 4.992, 22.508], [-0.261, 1.36, 22.496], [1.312, 5.904, 22.473], [-4.192, 2.724, 22.508], [-2.62, 7.262, 22.496], [0.523, 3.628, 22.475], [-3.681, 6.37, 24.487], [-0.502, 2.726, 24.482], [-5.246, 1.795, 24.481], [-2.613, 0.92, 24.498], [-1.055, 5.444, 24.501], [-5.757, 4.527, 24.502], [-3.143, 3.637, 24.526], [-7.866, 2.719, 24.5], [1.584, 4.535, 24.455]]}, "structure_relaxed_in_r2scan": {"lattice_angstrom": [[6.291, 5.448, 0.0], [-7.864, 2.724, 0.0], [0.039, -3.656, 39.487]], "species": ["Ni", "Ni", "Ni", "Ni", "Ni", "Ni", "Ni", "Ni", "Ni", "Y", "Y", "Y", "Ni", "Ni", "Ga", "Ni", "N", "N", "N", "Y", "Y", "Ga", "Ga", "N", "N", "Ga", "N", "N", "Ga", "N", "N", "N", "Ga", "Ga", "Ga", "Al", "Al", "Al", "Al", "Al", "Al", "Al", "N", "N", "N", "N", "N", "N", "N", "Ga", "Ga", "Ga", "Ga", "Ga", "Ga", "Ga", "N", "N", "N", "N", "N", "N", "N", "Al", "Al", "Al", "Al", "Al", "Al", "Al", "N", "N", "N", "N", "N", "N", "N", "Ga", "Ga", "Ga", "Ga", "Ga", "Ga", "Ga", "N", "N", "N", "N", "N", "N", "N", "Al", "Al", "Al", "Al", "Al", "Al", "Al", "N", "N", "N", "N", "N", "N", "N", "Ga", "Ga", "Ga", "Ga", "Ga", "Ga", "Ga", "N", "N", "N", "N", "N", "N", "N", "Al", "Al", "Al", "Al", "Al", "Al", "Al", "N", "N", "N", "N", "N", "N", "N", "Ni", "Ni", "Ni", "Ni", "Y", "Y", "Y", "Ni", "Ni", "Ni", "Ni", "Ni", "Ni", "Ni", "Ni", "Ni", "Ni", "Ni", "Ni", "Y", "Y", "Y", "Ni", "Ni", "Ni", "Ni", "Ni", "Ni", "Ni", "Ni", "Ni", "Ni", "Ni", "Ni", "Y", "Y", "Y", "Ni", "Ni", "Ni", "Y", "Y", "Y", "Ni", "Ni", "Ni", "Ni", "Ni", "Ni", "Ni", "Ni", "Ni", "Ni", "Ni", "Ni", "Y", "Y", "Y", "Ni", "Ni", "Ni"], "cartesian_positions_angstrom": [[-5.01, 4.079, -13.026], [1.263, 3.182, -12.957], [0.51, 7.299, -13.017], [-0.279, 5.017, -12.979], [3.648, 3.627, -12.955], [-3.47, 2.289, -13.01], [-1.855, 6.857, -12.96], [4.391, 5.923, -12.964], [-1.098, 2.762, -12.956], [2.036, 5.442, -11.497], [0.5, 0.959, -11.512], [-2.641, 4.536, -11.51], [2.602, 2.512, -10.902], [-0.37, 6.487, -10.916], [-4.757, 2.729, -10.582], [-2.342, 1.938, -10.883], [2.466, 4.003, -9.757], [-0.95, 1.316, -9.761], [-1.573, 5.61, -9.763], [4.698, 4.557, -10.254], [-0.05, 3.64, -9.924], [-1.545, 6.232, -7.934], [-1.48, 1.008, -7.928], [3.182, 5.522, -7.334], [0.088, 5.492, -7.227], [1.613, 6.41, -8.181], [6.333, 5.385, -7.336], [-1.651, 2.789, -7.222], [-6.267, 3.579, -8.183], [-4.718, 2.728, -7.326], [-3.229, 5.448, -7.333], [1.564, 2.626, -7.218], [-3.208, 3.646, -8.186], [3.013, 3.67, -7.932], [0.004, 3.635, -7.096], [-4.718, 2.726, -5.449], [-3.161, 5.447, -5.434], [-1.68, 2.703, -5.323], [0.032, 5.558, -5.325], [0.01, -0.009, -5.434], [1.649, 2.644, -5.32], [3.15, 5.465, -5.433], [-6.289, 3.59, -4.796], [3.15, 3.646, -4.819], [-3.184, 3.654, -4.796], [-1.586, 6.357, -4.821], [-1.565, 0.901, -4.821], [0.001, 3.635, -4.896], [1.609, 6.382, -4.797], [-6.291, 3.632, -2.846], [3.145, 3.632, -2.846], [-3.145, 3.632, -2.846], [-1.573, 6.356, -2.846], [-1.573, 0.908, -2.846], [0.0, 3.632, -2.846], [1.573, 6.356, -2.846], [-4.718, 2.724, -2.178], [-3.145, 5.448, -2.178], [-1.573, 2.724, -2.178], [0.0, 5.448, -2.178], [0.0, 0.0, -2.178], [1.573, 2.724, -2.178], [3.145, 5.448, -2.178], [-4.718, 2.724, -0.286], [-3.145, 5.448, -0.286], [-1.573, 2.724, -0.286], [0.0, 5.448, -0.286], [0.0, 0.0, -0.286], [1.573, 2.724, -0.286], [3.145, 5.448, -0.286], [-6.291, 3.632, 0.286], [3.145, 3.632, 0.286], [-3.145, 3.632, 0.286], [-1.573, 6.356, 0.286], [-1.573, 0.908, 0.286], [0.0, 3.632, 0.286], [1.573, 6.356, 0.286], [-6.291, 3.632, 2.252], [3.145, 3.632, 2.252], [-3.145, 3.632, 2.252], [-1.573, 6.356, 2.252], [-1.573, 0.908, 2.252], [0.0, 3.632, 2.252], [1.573, 6.356, 2.252], [-4.718, 2.724, 2.919], [-3.145, 5.448, 2.919], [-1.573, 2.724, 2.919], [0.0, 5.448, 2.919], [0.0, 0.0, 2.919], [1.573, 2.724, 2.919], [3.145, 5.448, 2.919], [-4.722, 2.723, 4.822], [-3.143, 5.453, 4.822], [-1.569, 2.72, 4.822], [0.001, 5.448, 4.822], [0.001, 0.0, 4.814], [1.573, 2.724, 4.822], [3.146, 5.448, 4.822], [-6.299, 3.632, 5.386], [3.146, 3.633, 5.38], [-3.145, 3.632, 5.363], [-1.568, 6.364, 5.386], [-1.567, 0.901, 5.386], [0.002, 3.632, 5.381], [1.573, 6.355, 5.38], [-3.144, 3.632, 7.321], [-6.313, 3.634, 7.36], [-1.558, 6.375, 7.361], [-1.561, 0.887, 7.36], [3.147, 3.637, 7.355], [1.57, 6.354, 7.354], [0.006, 3.63, 7.355], [-3.13, 5.449, 7.965], [-4.724, 2.736, 7.964], [-1.577, 2.711, 7.964], [3.145, 5.454, 8.004], [1.581, 2.722, 8.004], [-0.003, 5.444, 8.004], [-7.862, 2.724, 8.092], [-3.126, 5.435, 9.846], [-4.713, 2.745, 9.844], [-1.591, 2.716, 9.845], [3.116, 5.468, 9.914], [1.607, 2.741, 9.915], [0.001, 5.411, 9.915], [-7.862, 2.724, 10.049], [-3.144, 3.632, 10.386], [3.19, 3.647, 10.433], [1.541, 6.385, 10.432], [-0.006, 3.588, 10.431], [-1.598, 0.93, 10.549], [-6.255, 3.644, 10.551], [-1.576, 6.321, 10.551], [-3.143, 3.638, 12.295], [-5.742, 4.21, 12.335], [-2.338, 1.104, 12.335], [-1.348, 5.598, 12.339], [3.952, 3.769, 12.571], [1.055, 6.993, 12.566], [-0.286, 2.874, 12.569], [-2.876, 2.285, 14.309], [-4.445, 4.082, 14.299], [-2.107, 4.539, 14.302], [1.846, 3.162, 14.336], [0.244, 4.999, 14.32], [-6.81, 3.602, 14.335], [-1.346, 6.821, 14.351], [2.63, 5.472, 14.322], [-1.284, 0.481, 14.338], [-3.15, 3.643, 16.326], [-7.857, 2.736, 16.331], [1.569, 4.553, 16.294], [-3.679, 6.362, 16.169], [-0.518, 2.736, 16.169], [-5.235, 1.81, 16.168], [-2.597, 0.94, 16.332], [-1.078, 5.45, 16.333], [-5.747, 4.5, 16.331], [-4.454, 4.089, 18.316], [-1.312, 0.451, 18.307], [0.261, 4.994, 18.283], [-2.884, 2.271, 18.308], [-1.31, 6.809, 18.302], [1.836, 3.179, 18.276], [-2.092, 4.535, 18.312], [-6.812, 3.636, 18.31], [2.625, 5.45, 18.281], [-3.672, 6.356, 19.671], [-0.517, 2.722, 19.673], [-5.243, 1.807, 19.671], [-3.143, 3.63, 20.415], [-7.862, 2.721, 20.405], [1.575, 4.54, 20.374], [-2.615, 0.913, 21.106], [-1.055, 5.445, 21.109], [-5.76, 4.53, 21.105], [-1.832, 3.17, 22.526], [-6.55, 2.268, 22.51], [2.888, 4.079, 22.468], [-3.402, 4.988, 22.534], [-0.262, 1.354, 22.52], [1.315, 5.898, 22.49], [-4.194, 2.721, 22.52], [-2.618, 7.257, 22.514], [0.526, 3.624, 22.471], [-3.693, 6.377, 24.501], [-0.482, 2.721, 24.496], [-5.254, 1.777, 24.497], [-2.613, 0.917, 24.531], [-1.057, 5.436, 24.532], [-5.756, 4.519, 24.53], [-3.145, 3.627, 24.542], [-7.861, 2.71, 24.526], [1.585, 4.527, 24.456]]}}], "notes_on_the_results": {"notes": ["the search could add or remove atoms at the chemical potentials given, as if from a reservoir, and the interface energy includes what that gained; had the two crystals been their only source, with pure elements left over or the alloy's proportions shifted, the same cells would give 1.27 J/m², or less if those elements reacted in turn"]}, "run_times": ["structure search with the learned potential PET-MAD, 2 runs (177 to 194 atoms): 1,167 to 1,214 s each on 16 vCPUs (AMD EPYC).", "r²SCAN relaxation in our DFT code (194 atoms): 516 s on 16 vCPUs (AMD EPYC).", "r²SCAN single point in our DFT code (194 atoms): 5,178 s on 16 vCPUs (AMD EPYC)."]}